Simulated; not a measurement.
{"formula": "TlIrH2Cl8", "space_group": "P-1", "property": "relaxed structure and formation energy", "method": {"name": "r²SCAN+rVV10", "program": "dft", "known_error": "On molecular and organic crystals with hydrogen in our tests, none with a Hubbard U, it put 14 formation energies 0.1 eV per atom below their measured enthalpies, and made volumes 5% too small, on average. Its competing phases and elements may have used any of our builds. Put on one zero, their energies agreed within 0.13 meV per atom in nine of ten, but about one magnetic run in fifty ended in another state."}, "notes": ["A learned potential took the relaxation's first steps, and DFT finished it. No distortion of lower symmetry was looked for, except any that an order of spins or orbitals brings, so the crystal may be unstable against one.", "The values with spin–orbit coupling rest on a further run, with no atom moved. All the others leave it out.", "The hull is built from a list of measured and predicted phases of these elements, in the same method. Most of those were relaxed by a learned potential and then loosely by DFT, which in a few left the potential's cell as it was.", "In our tests the cohesive energies of 22 transition metals missed by 0.4 eV per atom on average, and a compound carries its elements' errors in proportion.", "Without spin–orbit coupling, which lowers free atoms of Tl, Pb, Bi and Po, the cohesive energy is too high.", "A label such as Cl1 counts that element's sites, in the structure's order.", "Through its 6 Cl, Tl shares edges with 2 Ir. Through its 6 Cl, Ir shares edges with 2 Tl.", "The formation energy is relative to hcp Tl, fcc Ir, H₂ molecules and Cl₂ molecules.", "Our list of phases has no other structure of this formula, so none was compared.", "In our tests on compounds of Rh, Ir, Pd, Pt or Au with oxygen or a halogen, the gap in r²SCAN+rVV10 was typically 30 to 50% narrower than HSE06's, which may itself be too wide."], "structure": {"cell": {"a": 5.939, "b": 6.256, "c": 7.32, "alpha": 88.79, "beta": 89.17, "gamma": 87.13}, "sites": [["Tl", "1a", 0, 0, 0], ["Ir", "1b", 0, 0, 0.5], ["H", "2i", 0.2591, 0.3151, 0.2384], ["Cl", "2i", 0.211, 0.8173, 0.2764], ["Cl", "2i", 0.2347, 0.8493, 0.7253], ["Cl", "2i", 0.2363, 0.2906, 0.4695], ["Cl", "2i", 0.2774, 0.3303, 0.0395]], "relaxed_in": "r²SCAN+rVV10", "before_relaxation": {"source": "a calculated one from the Alexandria database", "space_group": "P-1", "cell": {"a": 6.447, "b": 6.736, "c": 7.494, "alpha": 88.94, "beta": 89.31, "gamma": 89.82}, "sites": [["Tl", "1a", 0, 0, 0], ["Ir", "1b", 0, 0, 0.5], ["H", "2i", 0.259, 0.2938, 0.2386], ["Cl", "2i", 0.1788, 0.824, 0.2796], ["Cl", "2i", 0.2115, 0.862, 0.7219], ["Cl", "2i", 0.2353, 0.2685, 0.4663], ["Cl", "2i", 0.2779, 0.312, 0.0455]]}}, "values": {"formation_energy_eV_per_atom": -0.77, "energy_above_hull_meV_per_atom": 41, "cohesive_energy_eV_per_atom": 2.86, "band_gap_eV": 1.18, "gap_is_direct": false, "least_direct_gap_eV": 1.2, "density_g_per_cm3": 4.17, "volume_Å3_per_atom": 22.63, "magnetic_order": "none", "formation_energy_with_spin_orbit_eV_per_atom": -0.766, "band_gap_with_spin_orbit_eV": 1.15, "least_direct_gap_with_spin_orbit_eV": 1.16, "dimensions_of_bonding": 1, "is_polar": false, "nearest_neighbours_Å": {"H–Cl": 1.46, "Ir–Cl": 2.33, "Tl–Cl": 2.6}, "neighbours": {"Tl": "6 Cl (2 at 2.60, 2 at 2.61 and 2 at 2.73 Å) [TlCl₆ octahedron, angles 78 to 102°]", "Ir": "6 Cl (4 at 2.33 and 2 at 2.36 Å) [IrCl₆ octahedron]", "H": "2 Cl at 1.46 and 1.70 Å (179° apart)", "Cl1 and Cl2": "1 Ir at 2.33 Å and 1 Tl at 2.60 to 2.61 Å (Ir–Cl–Tl 95 to 96°)", "Cl3": "1 H at 1.70 Å and 1 Ir at 2.36 Å", "Cl4": "1 H at 1.46 Å and 1 Tl at 2.73 Å"}, "shortest_distances_of_other_pairs_Å": {"Tl–Ir": 3.66}, "lowest_mixture_of_other_formulas": [{"formula": "TlIrCl6", "space_group": "C2", "share_of_atoms": 0.667, "formation_energy_eV_per_atom": -0.9, "structure_is_by_analogy": true}, {"formula": "HCl", "space_group": "Cmc2_1", "share_of_atoms": 0.333, "formation_energy_eV_per_atom": -0.632, "structure_is_from": "the Materials Project"}], "energy_above_that_mixture_meV_per_atom": 41}, "notes_on_the_results": {"notes": ["The strongest bonds, judged by their lengths, form chains, and the shortest contact between those is H–Cl at 3.14 Å. Between atoms other than H it is Cl–Cl at 3.51 Å.", "No moments survive from a start with parallel spins.", "The band gap is indirect, from the zone-boundary point k = (0.5, 0.5, 0.5) to a point near k = (−0.2, 0.22, 0.5). The least direct gap lies at the zone-boundary point k = (0.5, 0.5, 0.5). Here k is in the reciprocal axes of the conventional cell."]}, "run_times": {"relaxation_and_ground_state": ["The learned potential PET-MAD, first guess at the structure, which DFT may not use (12 atoms): 12 s on 4 vCPUs (AMD EPYC).", "r²SCAN+rVV10 single point (12 atoms, 36 k-points, spin-polarised): 8 s on 16 vCPUs (Intel Xeon).", "r²SCAN+rVV10 single point (12 atoms, 24 k-points): 12 s on 4 vCPUs (Intel Xeon).", "r²SCAN+rVV10 relaxation, 2 runs (12 atoms): 13 s (144 k-points, 2 steps) and 15 s (36 k-points, 9 steps) on 16 vCPUs (Intel Xeon).", "r²SCAN+rVV10 single point with band energies, 2 runs (12 atoms, 36 k-points): 10 s (bands at 82 k-points) and 11 s (bands at 128 k-points) on 16 vCPUs (Intel Xeon).", "r²SCAN+rVV10 single point with band energies (12 atoms, 36 k-points, bands at 15 k-points): 21 s on 4 vCPUs (Intel Xeon).", "r²SCAN+rVV10+SOC single point with band energies (12 atoms, 24 k-points, bands at 13 k-points): 7 s on 16 vCPUs (AMD EPYC).", "Together these used 20 vCPU-minutes."]}}